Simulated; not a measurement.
{"formula": "Ba3Cu4Zn2", "space_group": "C2/m", "property": "electric field gradients and quadrupole couplings", "method": {"name": "r²SCAN", "program": "dft", "known_error": "In our tests on 74 crystals, 83 quadrupole couplings of various elements lay typically 10% from the measured ones, and within 25% four times in five, though small ones can be far off."}, "notes": ["The gradients are for atoms at rest. Vzz is the tensor's principal value of largest size. A coupling is the size of eQVzz/h, for the isotope's tabulated quadrupole moment Q (Stone, IAEA, INDC(NDS)-0833, 2021). A site's number counts its element's sites in the structure's order."], "caution": "Some of these results are doubtful; see the notes after them.", "structure": {"cell": {"a": 11.455, "b": 4.31, "c": 9.388, "beta": 99.72}, "sites": [["Ba", "2a", 0, 0, 0], ["Ba", "4i", 0.3888, 0, 0.6157], ["Cu", "4i", 0.1239, 0, 0.691], ["Cu", "4i", 0.2598, 0, 0.9298], ["Zn", "4i", 0.3057, 0, 0.2027]], "relaxed_in": "r²SCAN", "starting_structure": "a calculated one from the Alexandria database"}, "values": {"sites": {"Ba1": {"Vzz_1e21_V_per_m2": -15.5, "asymmetry": 0.02, "isotope": "137Ba", "quadrupole_coupling_size_MHz": 88.4, "highest_NQR_line_MHz": 44.2}, "Ba2": {"Vzz_1e21_V_per_m2": -1.4, "asymmetry": 0.51, "isotope": "137Ba", "quadrupole_coupling_size_MHz": 8.0, "highest_NQR_line_MHz": 4.17}, "Cu1": {"Vzz_1e21_V_per_m2": 4.99, "asymmetry": 0.03, "Vzz_axis": "at 85° to its shortest bond (to Zn)", "isotope": "63Cu", "quadrupole_coupling_size_MHz": 26.5, "highest_NQR_line_MHz": 13.3}, "Cu2": {"Vzz_1e21_V_per_m2": 5.68, "asymmetry": 0.09, "Vzz_axis": "at 72° to its shortest bond (to Cu)", "isotope": "63Cu", "quadrupole_coupling_size_MHz": 30.2, "highest_NQR_line_MHz": 15.1}, "Zn": {"Vzz_1e21_V_per_m2": 6.38, "asymmetry": 0.31, "isotope": "67Zn", "quadrupole_coupling_size_MHz": 18.8, "highest_NQR_line_MHz": 5.55}}}, "ground_state": {"method": "r²SCAN", "program": "dft", "energy_above_hull_meV_per_atom": 35, "magnetic_order": "none"}, "notes_on_the_results": {"notes": ["By Löwdin's projections, Cu1's d orbitals hold 9.79 electrons, and dxy + dx²−y² − (dxz + dyz)/2 − dz² is 0.00, with z along the axis of Vzz; Cu2's d orbitals hold 9.80 electrons, and dxy + dx²−y² − (dxz + dyz)/2 − dz² is −0.01, with z along the axis of Vzz. These counts move charge from anions to cations, so they compare only between sites with like neighbours, and to about 0.03 electron. A positive imbalance makes Vzz more positive, but uneven p orbitals, which aren't counted, often outweigh it.", "At Ba1, Ba2 and Zn, a coarser mesh of k-points may change the gradient by up to a quarter, or by 0.04 × 10²¹ V/m² where it is small."]}, "run_times": {"this_property": ["r²SCAN single point with electric field gradients, 2 runs (9 atoms): 24 s (800 k-points) and 54 s (1,920 k-points) on 16 vCPUs (AMD EPYC).", "r²SCAN single point (9 atoms, 432 k-points): 20 s on 16 vCPUs (AMD EPYC).", "Together these used 26 vCPU-minutes."]}}